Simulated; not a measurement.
{"fragment": "SiI2OCH(CH3)2", "formula": "SiC3H7OI2", "face": "C54-TiSi₂(111)", "about": "Part of a network of reactions for the thermal atomic layer deposition of TiSi2 on itself. The slab was cut from the crystal at rev-vdW-DF2's lattice (a = 4.805, b = 8.267, c = 8.541 Å), and is 6.9 Å thick, with its lowest 42% of atoms held and Si outermost. In rev-vdW-DF2 it had the lowest surface energy of 26 endings of 9 low-index faces that aren't polar, each in its smallest cell, at chemical potentials midway between those of the film's equilibria with its two neighbouring solids. In rev-vdW-DF2's tests of this slab with Cl, CO and an adatom, a finer k-mesh than the energies' moved an energy of adsorption by up to 0.01 eV (1.1%), a wider cell (where the site was the same) by 0.006 eV (0.5%), and more held layers by 0.04 eV (3.5%), where the percentages are of those energies' mean size. The film is taken to be this form of the crystal, though it may grow in another, or be amorphous.", "method": "Plane-wave PAW DFT. rev-vdW-DF2 made the structures and vibrations, from starts that learned potentials proposed, and r²SCAN+rVV10, optB88-vdW and RPBE are single points on those structures. optB88-vdW is close kin to rev-vdW-DF2, so their agreement shows little, and RPBE has no dispersion, so it binds large fragments too weakly. A star marks what is adsorbed. Each fragment is alone in its cell on a clean face, where a film that grows is crowded and rough. Energies are electronic, with no zero-point energy unless they say so. The slab is Ti24Si48, with its lowest 30 atoms held, in a cell of 1.36 nm² by 25 Å, with a dipole correction. Its k-mesh is 2×2 shifted for structures and 3×3 for energies, which are extrapolated from a Gaussian smearing of 0.2 eV. Each energy had a search for lower electronic states. rev-vdW-DF2's also tested for a magnet, and the other methods have spin only where it found one. Free molecules and solids were relaxed in rev-vdW-DF2 too, in cells and meshes of their own, and each method has one cutoff for them and the slab. Atoms count as bonded within 1.22 times the sum of their covalent radii plus 0.1 Å, and hollows of different stacking aren't told apart. Wavenumbers are with the slab held still, so by the reduced mass the stretch of a bond to one of its atoms is too low, by up to about half where that atom is much the lighter.", "search": "The learned potential PET-MAD relaxed 112 starts, which were made by docking it at random sites. It then tried 96 changes to the lowest. Another learned potential relaxed 144 more starts. DFT relaxed 5 of the proposed structures.", "known_errors": ["Against 9 binding energies of H, O and small molecules on Ru, Rh and Ir, derived from measurements, the mean absolute error was 0.33 eV (29% of the mean size) in rev-vdW-DF2, 0.49 (43%) in r²SCAN+rVV10, 0.33 (29%) in optB88-vdW and 0.29 (25%) in RPBE. In rev-vdW-DF2, all of them were too strong. RPBE's error is mostly that of NH₃ and two alkanes, which it binds too weakly or not at all. In rev-vdW-DF2, 7 differences between them of over 0.2 eV (0.61 on average) were 25% off, and 100% had the right sign. So rev-vdW-DF2 missed our pass mark (0.2 eV and 25%, with differences under 50% off and 85% right in sign). Trends between faces are barely tested. No measured case had a halogen, a precursor or a large ligand, or was on Mo or a compound.", "A random 75 early fragments were searched again, about three times as hard and from another seed. In rev-vdW-DF2 that found a state over 0.1 eV lower (3% of a mean formation energy) in 6 of them, by at most 0.8 eV. The larger ones among them had had about 50 to 65 starts on PET-MAD, where later ones have 112."], "first_starts_that_became_something_else_on_PET-MAD": {"SiIOCH(CH3)2* + I*": 26, "SiOCH(CH3)2* + 2 I*": 9}, "formation_energy_eV": {"reaction": "3 CH4(g) + H2O(g) + SiH4(g) + 2 HI(g) → SiI2OCH(CH3)2* + 6.5 H2(g)", "rev-vdW-DF2": -1.6, "r²SCAN+rVV10": -1.37, "optB88-vdW": -1.75, "RPBE": 0.65, "range": "2.40 eV, 179% of their mean size (0.38 eV without RPBE)", "signs": "differ, but only by RPBE's"}, "in_rev-vdW-DF2": {"bonded": "O to 1 Si; Si to 1 Si and 1 Ti", "bonds_to_the_slab_Å": {"O11–Si(s)": [1.89], "Si12–Ti(s)": [2.53], "Si12–Si(s)": [2.76]}, "own_bonds_Å": {"C1–C5": 1.51, "C5–C7": 1.51, "C5–O11": 1.5, "O11–Si12": 1.79, "Si12–I13": 2.53, "Si12–I14": 2.56}, "bader_charge_e": -0.69, "bader_charges_e": {"C1": 0.03, "C5": 0.39, "C7": 0.02, "O11": -1.43, "Si12": 1.14, "I13": -0.47, "I14": -0.47}, "work_function_eV": {"clean": 4.68, "with_it": 4.52}, "d_band_centre_of_the_bonded_atoms_when_clean_eV": 1.13, "largest_move_of_a_slab_atom_Å": 0.23, "poses_and_their_eV_above_it_on_the_structures_mesh": [["O to 1 Si; Si to 1 Si and 1 Ti", 0.0], ["O to 1 Si; Si to 1 Si and 1 Ti", 0.03], ["Si to 1 Si and 1 Ti; I to 1 Si", 0.09]], "structure_Å": "C1 0.00 0.00 3.14; H2 0.42 0.32 4.11; H3 0.49 0.58 2.34; H4 0.23 -1.07 2.99; C5 -1.50 0.24 3.14; H6 -1.99 -0.37 3.91; C7 -1.90 1.70 3.27; H8 -1.43 2.31 2.48; H9 -2.99 1.81 3.21; H10 -1.56 2.08 4.24; O11 -2.04 -0.30 1.86; Si12 -3.21 -1.62 1.54; I13 -2.29 -3.49 2.96; I14 -5.15 -0.78 2.97; Si(s) -2.09 0.46 0.13; Ti(s) -3.42 -1.56 -0.98"}, "run_times": ["a search for a fragment's poses with the learned potential PET-MAD (86 atoms): 863 s on 16 vCPUs (Intel Xeon).", "relaxations with a learned potential, and not DFT (86 atoms): 28 s on one shared H100.", "rev-vdW-DF2 relaxation of a slab, 6 runs (72 to 86 atoms): 25 to 1,620 s each on 16 vCPUs (AMD EPYC, Intel Xeon).", "rev-vdW-DF2 single point on a slab, with a search for lower electronic states, 3 runs (72 to 86 atoms): 14 to 370 s each on 16 vCPUs (AMD EPYC, Intel Xeon).", "r²SCAN+rVV10 single point on a slab, with a search for lower electronic states, 2 runs (72 to 86 atoms): 85 to 110 s each on 16 vCPUs (AMD EPYC).", "optB88-vdW single point on a slab, with a search for lower electronic states, 2 runs (72 to 86 atoms): 27 to 120 s each on 16 vCPUs (AMD EPYC, Intel Xeon).", "RPBE single point on a slab, with a search for lower electronic states, 2 runs (72 to 86 atoms): 19 to 36 s each on 16 vCPUs (AMD EPYC).", "rev-vdW-DF2 force constants of an adsorbate by finite differences in the DFT code, 3 runs (86 atoms): 228 to 469 s each on 16 vCPUs (AMD EPYC)."]}